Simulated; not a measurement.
{"material": "amorphous Hf₅₈Sr₄₂ oxynitride with 35% N", "nominal_atomic_percent": {"Hf": 24.74, "N": 20.07, "O": 37.28, "Sr": 17.91}, "how_its_cells_were_made": "The learned potential PET-MAD-S 1.6 cooled 6 melts of about 100 atoms (starting temperature 4400 to 4500 K) at 98 to 99 K/ps, with its pressure corrected to DFT's, to 45% of their starting temperature, and then to 300 K in a few ps. VASP, in r²SCAN+rVV10 without spin, then relaxed each glass's atoms and volume at 0 K. Springs kept the hot anions from pairing. So fast a quench leaves more disorder than a real glass has, and the composition may really crystallise or unmix.", "cell": "Number 4 of 6. One cell's values scatter about the glass's.", "atoms_in_the_cell": {"Hf": 25, "N": 20, "O": 38, "Sr": 18}, "structure": {"method": "A learned potential's quench, last relaxed in r²SCAN+rVV10 by our DFT code.", "cubic_cell_side_angstrom": 11.582, "positions_angstrom": {"Hf": [[6.95, 5.8, 1.56], [7.19, 6.46, 9.98], [4.7, 8.71, 8.1], [10.28, 4.98, 2.24], [4.82, 1.85, 8.1], [10.73, 11.49, 8.37], [1.0, 4.99, 10.81], [8.86, 10.75, 5.01], [9.67, 7.98, 3.49], [7.56, 11.33, 8.16], [5.53, 10.82, 5.37], [10.22, 5.58, 8.63], [2.52, 1.35, 10.09], [1.38, 10.75, 0.42], [7.17, 9.06, 1.69], [7.78, 5.12, 4.28], [0.07, 5.54, 5.33], [0.73, 11.05, 3.61], [11.16, 8.67, 6.31], [9.91, 11.09, 2.01], [4.79, 10.83, 10.76], [4.24, 9.99, 2.67], [4.58, 1.49, 1.11], [5.64, 7.49, 3.95], [7.97, 0.1, 11.28]], "N": [[10.22, 0.24, 3.97], [0.2, 0.32, 1.55], [9.26, 11.03, 7.04], [7.66, 7.29, 2.97], [5.37, 9.84, 0.87], [8.37, 4.4, 1.89], [3.79, 9.47, 9.77], [6.14, 10.03, 7.19], [2.78, 1.74, 8.17], [5.84, 5.34, 3.28], [5.99, 9.52, 3.67], [3.17, 0.18, 0.34], [2.01, 5.05, 5.45], [9.19, 0.51, 9.7], [4.64, 1.52, 10.22], [8.66, 10.07, 0.59], [3.93, 7.8, 2.82], [7.21, 7.47, 0.2], [9.4, 8.7, 5.42], [5.58, 7.08, 8.96]], "O": [[11.31, 6.86, 7.23], [1.85, 3.01, 10.91], [4.8, 0.59, 2.87], [9.69, 5.91, 4.15], [11.32, 6.46, 10.13], [3.62, 10.4, 4.76], [4.64, 0.92, 6.21], [1.52, 1.17, 4.28], [0.08, 9.71, 8.04], [2.27, 5.32, 9.24], [6.65, 10.86, 9.94], [9.12, 1.21, 1.06], [7.24, 5.68, 6.04], [7.21, 0.27, 4.88], [11.45, 4.09, 3.68], [0.8, 0.16, 10.19], [2.11, 10.06, 2.37], [6.23, 4.99, 11.31], [0.21, 7.46, 4.6], [11.36, 4.11, 0.79], [3.64, 3.0, 1.94], [8.83, 7.25, 9.02], [5.12, 3.76, 8.0], [6.87, 1.51, 7.89], [2.96, 8.16, 7.38], [8.23, 3.28, 4.81], [0.82, 8.93, 11.47], [10.55, 4.45, 6.8], [11.05, 9.41, 2.67], [8.57, 9.83, 3.13], [10.51, 6.88, 1.76], [2.35, 5.88, 0.52], [11.17, 3.99, 9.51], [6.56, 1.46, 0.67], [0.02, 1.27, 7.32], [5.08, 7.61, 5.84], [8.39, 4.75, 9.3], [0.8, 9.97, 5.31]], "Sr": [[1.46, 8.05, 9.22], [4.37, 7.62, 11.51], [3.39, 5.27, 2.81], [10.92, 1.96, 11.05], [1.21, 3.52, 7.72], [1.21, 7.77, 1.94], [7.65, 3.64, 7.22], [1.2, 2.57, 2.13], [2.18, 11.45, 6.68], [7.88, 3.27, 11.17], [7.55, 1.83, 3.0], [3.7, 2.15, 4.44], [10.62, 2.28, 5.3], [7.6, 7.82, 6.89], [2.61, 8.17, 5.07], [4.0, 5.7, 7.06], [9.95, 8.17, 11.18], [4.16, 4.26, 10.31]]}}, "density": {"method": "The volume that VASP's r²SCAN+rVV10 gave after the learned potential's quench.", "known_error": "It was 4% from the measured density (root mean square) in 45 oxide glasses and dense films.", "g_per_cm3": 7.4}, "thermal_conductivity": {"method": "Calculated by the harmonic theory of Allen and Feldman, in r²SCAN+rVV10 without spin, by our plane-wave PAW DFT code. That relaxed the cell's atoms again at its volume, to 0.003 eV/Å, and found its force constants by perturbation theory, at 500 eV and Γ. They were interpolated to 4×4×4 wavevectors, with the long-ranged forces of the Born charges. A mode's diffusivity sums its couplings to the others by the heat flux, and we gave that sum's delta function a Gaussian's standard deviation of 0.88 meV, which is four spacings of the lower half of the modes. The modes have Bose–Einstein statistics, and the structure is frozen at every temperature. Anharmonicity, the long free paths of sound waves, any electrons' heat and a film's interfaces are left out.", "known_error": "It usually reads low, and it failed its check on films. For about 55 bulk oxide glasses at room temperature, it gave a median 0.8 of the measured value, and 0.65 to 1.1 for eight in ten. About a quarter of those were measured as diffusivities, which we multiplied by our own heat capacities. For 19 oxide and nitride films the median was 0.8 too, but that range was 0.5 to 1.6, and it predicted the changes between one laboratory's films no better than assuming none. In–Zn and In–Ga–Zn oxides read 0.45 to 0.75, and no oxide of Hf or Zr could be checked. Other temperatures are nearly unchecked, and the cold values can be much lower still, as Si₃N₄'s was at 100 K.", "at_300_k_w_per_m_k": 0.68, "along_x_y_and_z_at_300_k_w_per_m_k": [0.691, 0.629, 0.721], "by_temperature_w_per_m_k": {"100 K": 0.398, "150 K": 0.509, "200 K": 0.587, "250 K": 0.642, "300 K": 0.68, "400 K": 0.728, "500 K": 0.754, "600 K": 0.769}}, "dielectric_response": {"method": "Perturbation theory in r²SCAN+rVV10 by our DFT code, on a shifted 2×2×2 mesh, with the ions' part from the harmonic modes at Γ. One soft mode can dominate that part in a cell.", "known_error": "These weren't themselves checked against measurements. In 356 oxide cells both constants were a median 2% above those of a method in VASP, whose static constant erred by about 25% against measured oxides. That one was 1.6 to 1.8 times too high for five of nine films with much La or Zr, and only 0.4 to 0.6 of the four highest measured constants, those of Nb₂O₅, SrTa₂O₆, LaLuO₃ and a bismuth borate.", "electronic_dielectric_constant": 4.52, "static_dielectric_constant": 16.2, "mean_born_charges_e": {"Hf": 4.15, "N": -2.88, "O": -2.43, "Sr": 2.56}}, "run_times": ["r²SCAN+rVV10 relaxation, perturbation theory with a field and Allen–Feldman sums in our DFT code (101 atoms): 1,044 s on 16 vCPUs (AMD EPYC)."]}